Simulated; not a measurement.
{"formula": "Na3MoCl6", "space_group": "P-31c", "property": "magnetocrystalline anisotropy and orbital moments", "method": {"name": "r²SCAN with spin–orbit coupling, in the projected form, by second variation", "program": "dft", "known_error": "On insulators with first-row d³ or high-spin d⁵ ions in our tests, it missed the measured anisotropy by up to 0.35 meV per magnetic atom. On eight of those in the DFT code, second variation missed by up to 0.13 meV, which was half of that crystal's measured value, and gave the wrong sign for one with a tiny anisotropy. r²SCAN has no unique form for spins that can tilt. On 60 random magnets with small cells, in the DFT code but with older PAW data and coarser k-meshes, the spin–orbit part in its multicollinear form, which we trust less, differed from the projected form's by a median of 21%, and had the other sign for 6. In the projected form, second variation came within 10% of self-consistent runs for 56 of the 58 of those that had both."}, "notes": ["These values belong to the calculated collinear order, which may well not be the real one, and another order would have others.", "With 4d and 5d ions we have set three insulators against measurements, whose sizes are uncertain by a factor of two or three. For SrRu₂O₆ and NaOsO₃ r²SCAN gave the measured easy axis, but a smaller size, by up to about five times, or fifteen with canting left out. For (NH₄)₂ReF₆, with rubidium standing in for its ammonium, it gave about twice the size that a powder's susceptibility suggests, and the other sign.", "The anisotropy is for 0 K, and includes the dipolar energy. We haven't tested the orbital moments against measurements.", "The remaining notes are on the crystal's structure and ground state.", "r²SCAN+U+rVV10 can choose the wrong magnetic order, or give one to a crystal that really has none."], "caution": "Some of these results are doubtful; see the notes after them.", "structure": {"cell": {"a": 6.79, "c": 12.215}, "sites": [["Na", "2a", 0, 0, 0.25], ["Na", "4f", "1/3", "2/3", 0.5377], ["Mo", "2c", "1/3", "2/3", 0.25], ["Cl", "12i", 0.0464, 0.3658, 0.1298]], "relaxed_in": "r²SCAN+U+rVV10 (U = 2.7 eV on Mo)", "starting_structure": "a measured one from the Crystallography Open Database"}, "values": {"anisotropy_constant_MJ_per_m3": -0.077, "anisotropy_energy_meV_per_magnetic_atom": -0.12, "easy_plane_at_right_angles_to": "c", "direction_is_clear_of_the_known_error": false, "spin_magnetisation_T": 0.14, "orbital_moments_μB": {"spins along c": {"Mo": -0.052, "Cl": 0.002}, "spins along [1 −1 0]": {"Mo": -0.053, "Cl": 0.002}}}, "ground_state": {"method": "r²SCAN+U+rVV10", "program": "dft", "energy_above_hull_meV_per_atom": 0, "magnetic_order": "ferromagnetic", "kind_of_order_is_decided_in_this_method": false}, "notes_on_the_results": {"notes": ["Spin–orbit coupling is added to the collinear state by second variation. In r²SCAN the spin moments within atomic spheres are Mo 2.10 μB. This calculation leaves out the U, so its moments and gap differ from the ground state's. Without spin–orbit coupling, and on a rough k-mesh, the gap is about 2.6 eV.", "The spins come out lying in the plane at right angles to c. Along c they cost 0.117 meV per magnetic atom more, so K = −0.077 MJ/m³. In our tests on insulators semilocal functionals have missed by as much as this K, so which direction is easiest is in some doubt.", "In meV per magnetic atom, the energy along [1 −1 0] less that along c is made of −0.116 from spin–orbit coupling in second variation and +0.000 from the dipolar fields between the atoms (without a sample's shape). Half the change in each element's spin–orbit energy is Na +0.000, Mo −0.114, Cl −0.001. That splits what two elements cause together equally between them, and would add up to the first part if second order were exact.", "Orbital moments are means over a site's atoms, projected on orthogonalised (Löwdin) atomic orbitals, in second variation, and positive where parallel to the atom's spin.", "The anisotropy field 2|K|/M would be 1.34 T, but no field, magnetic hardness or energy product is given as a value where μ₀M is under 0.2 T.", "The dipolar part is summed over the spin density of the run without spin–orbit coupling. It leaves out each atom's field on itself, taking an atom to be all the points that lie nearest to it. With touching spheres as the atoms, it would be −0.001 meV per magnetic atom, in place of +0.000.", "In its projected form, r²SCAN sees the spin density only along the direction that is being tested, so a tilt of the spins away from that direction has no exchange field.", "The finest k-mesh has 256 points, with a smearing of 0.05 eV. The directions are compared by their free energies at that smearing. The PAW data and the cutoff, of 495 eV, are the defaults of the DFT code.", "The remaining notes are on the crystal's structure and ground state.", "The magnetic order is undecided, since the lowest states are too close to rank with confidence.", "The gap depends on the order: in r²SCAN+U+rVV10 and on the same k-points, another state, with opposed spins and no net moment, has a gap that is 0.19 eV wider.", "The gap in r²SCAN+U+rVV10 may be too narrow, but a U on Mo or W can also open a gap in a crystal that is really a metal."]}, "run_times": {"this_property": ["r²SCAN single point (20 atoms, 32 k-points, spin-polarised): 14 s on 4 vCPUs (Intel Xeon).", "NumPy and SciPy, dipolar sum over the spin density: 20 s on 4 vCPUs (Intel Xeon).", "r²SCAN single point with force-theorem magnetic anisotropy, continued from the converged state, 2 runs (20 atoms, 32 k-points, spin-polarised): 52 s and 1.7 min (256-point k-mesh for the non-self-consistent bands) on 4 vCPUs (Intel Xeon).", "Together these used 12 vCPU-minutes."]}}